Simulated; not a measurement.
{"formula": "CaLaAg2", "space_group": "P4/mmm", "property": "optical response and colour of a metal", "method": {"name": "r²SCAN", "program": "dft", "known_error": "In our tests on 21 metals, its reflectance near 633 nm missed the measured one by 4 percentage points in the median, but by 19 to 28 in copper, TiN and AuAl₂, and in an earlier test by 38 in VN."}, "notes": ["The spectrum is that of independent particles, without local fields or spin–orbit coupling. The free electrons' damping isn't calculated, but taken as 0.1 eV. The transitions between bands are smeared by 0.1 eV, and their lifetimes, which would smooth peaks and dips, are left out.", "A reflectance is a flat surface's at normal incidence, and the colour is that of its mirror reflection in daylight. They and ε are means over polarisations. The film is free-standing and has that mean ε, and the sunlight is AM1.5G. The sphere is far smaller than the wavelength, and a value for a range is a mean over photon energy.", "r²SCAN puts the filled d bands of Ag too high, so any transitions from them begin too low, in a true metal by some tenths of an eV. r²SCAN misplaces the f levels of La, so the transitions from or to them are unreliable.", "The lowest plasmon is taken as the first energy at which ε₁ rises through zero with an ε₂ under 2, or under 5 if that zero is sharp. The strongest peak of energy loss can lie far higher. Over 8 eV ε₁ often grazes zero, so the plasmon can be many eV wide, and another zero could have counted. Its energy hasn't been tested against measurement."], "values": {"unscreened_plasma_energy_of_free_electrons_eV": 4.91, "least_unscreened_plasma_energy_over_polarisations_eV": 4.77, "polarisation_of_plasmon_and_onset": "none, as they are those of the mean ε", "lowest_plasmon_eV": 10.33, "interband_onset_eV": null, "reflectance_percent": {"450 nm": 48, "550 nm": 49, "633 nm": 48, "650 nm": 49}, "permittivity_at_633_nm": {"ε1": -2.8, "ε2": 9.7}, "interband_ε2": {"0.5 eV": 59, "0.75 eV": 29, "1 eV": 18, "1.25 eV": 15, "1.5 eV": 8.6, "2 eV": 9.6, "3 eV": 5.7, "5 eV": 5.8}, "plasmonic_quality_−ε1/ε2_at_633_nm": 0.28, "colour_CIELAB": {"L*": 75, "a*": -1, "b*": 1, "C*": 1}, "sunlight_absorbed_by_an_opaque_piece_percent": 38, "daylight_through_a_10_nm_film_percent": 42, "width_of_hyperbolic_range_eV": 0.0, "absorption_of_a_small_sphere_in_water_um2_per_um3": {"400 to 700 nm": 33, "700 to 1350 nm": 8.6}, "mean_interband_ε2_from_800_to_2500_nm": 23}, "structure": {"cell": {"a": 5.387, "c": 3.627}, "sites": [["Ca", "1a", 0, 0, 0], ["La", "1c", 0.5, 0.5, 0], ["Ag", "2e", 0, 0.5, 0.5]], "relaxed_in": "r²SCAN", "starting_structure": "a calculated one from the Alexandria database"}, "ground_state": {"method": "r²SCAN", "program": "dft", "energy_above_hull_meV_per_atom": 28, "magnetic_order": "none"}, "notes_on_the_results": {"notes": ["The free electrons' plasma energy is 4.91 eV (4.8 across c and 5.2 along c). The mean ε₁ first rises through zero at 3.80 eV, but with an ε₂ of 4.5 that is too damped to count as a plasmon. With such a loss a zero counts only if its width is under a fifth of its energy, and this one's width is 2.97 eV. The lowest zero that is sharp, or has little loss, is the plasmon at 10.33 eV.", "Up to 8 eV, the mean ε₂ of the transitions between bands has local peaks of 9.3 at 2.1 eV, 6.9 at 4.6 eV and 5.2 at 6.2 eV. It is already over 1 at 0.3 eV, the lowest energy that is looked at, so no onset is given. A clear window, in which it stays under 1 just above the plasmon, is looked for only where the plasmon lies under 5 eV.", "At 633 nm, depending on the polarisation, it reflects 46% across c and 53% along c, a contrast of 7 points.", "Between 0.5 and 5 eV, a small sphere of it in water absorbs with its most prominent peak at 3.68 eV, where its cross-section for each volume is 58 μm² per μm³ and ε is −0.95 + 4.0i for the polarisation that absorbs most. By 5 eV that cross-section has risen further, to 76. The sphere's plasmon needs ε₁ near −3.5 and a small ε₂.", "From 3.37 eV to 3.62 eV, ε₁ is negative for one polarisation and positive for another, and that is the widest of several such stretches. But to count as hyperbolic it has to be larger in size than ε₂ in both, and no such range is 0.05 eV wide. Within that stretch it comes nearest at 3.48 eV, where ε is 0.26 + 5.2i across c and −1.7 + 4.5i along c.", "The remaining notes are on the crystal's structure and ground state.", "The crystal lies 28 meV per atom above another structure of this formula, one from the Materials Project in space group Fm-3m."]}, "run_times": {"this_property": ["r²SCAN single point with independent-particle optics (4 atoms, 512 k-points, 78 bands, k·p interpolation between the k-points): 47 s on 4 vCPUs (Intel Xeon)."]}}